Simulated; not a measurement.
{"formula": "Ce(HCO2)3", "space_group": "R3m", "property": "electric field gradients and quadrupole couplings", "method": {"name": "r²SCAN+U (U = 1 eV on Ce)", "program": "dft", "known_error": "In our tests on 74 crystals, none a known magnet or with a U, 83 quadrupole couplings lay typically 10% from the measured ones, but small ones can be far off, and in four salts with nearly degenerate d orbitals Fe's Mössbauer splittings were mostly 1.6 to 3 times too large."}, "notes": ["The gradients are for atoms at rest. Vzz is the tensor's principal value of largest size. A coupling is the size of eQVzz/h, for the isotope's tabulated quadrupole moment Q (Stone, IAEA, INDC(NDS)-0833, 2021). A site's number counts its element's sites in the structure's order.", "Spin–orbit coupling is left out, which can move the gradients at and beside Ce. In our tests it moved some heavy elements' by next to nothing, and Bi's in Bi₂Se₃ by over half.", "The gradients are those of the magnetic state, whose order, uneven filling of the orbitals or slight distortion can give a site a gradient or an asymmetry that the structure's symmetry forbids. Where it makes a site's atoms differ, the largest is given. An NQR line leaves out the hyperfine field of that order, which would split it.", "Our tests had no ²H. Where water or a CH₃, NH₃ or NH₄ group turns, a measured coupling is an average, and can be far smaller.", "The remaining notes are on the crystal's structure and ground state.", "In our tests on UO₂, CeO₂ and CeF₃, the gap in r²SCAN+U was about 1 to 3 eV too narrow (against the measured gaps in Chen and Kaltsoyannis, J. Phys. Chem. C 126, 11426, 2022; Lukens et al., Chemical Science, 2023; and Itoh et al., Journal of Luminescence, 2009).", "r²SCAN+U can choose the wrong magnetic order, or give one to a crystal that really has none."], "caution": "Some of these results are doubtful; see the notes after them.", "structure": {"cell": {"a": 10.676, "c": 4.128}, "sites": [["Ce", "3a", 0, 0, 0], ["H", "9b", 0.1617, 0.8383, 0.461], ["C", "9b", 0.1804, 0.8196, 0.2085], ["O", "9b", 0.1345, 0.8655, 0.9859], ["O", "9b", 0.2482, 0.7518, 0.1637]], "relaxed_in": "r²SCAN+U (U = 1 eV on Ce)", "starting_structure": "a measured one from the Crystallography Open Database"}, "values": {"sites": {"Ce": {"Vzz_1e21_V_per_m2": null}, "H": {"Vzz_1e21_V_per_m2": 2.4, "asymmetry": 0.06, "isotope": "2H", "quadrupole_coupling_size_MHz": 0.166, "highest_NQR_line_MHz": 0.127}, "C": {"Vzz_1e21_V_per_m2": 4.44, "asymmetry": 0.6}, "O1": {"Vzz_1e21_V_per_m2": -12.5, "asymmetry": 0.45, "Vzz_axis": "at 86° to its shortest bond (to C)", "isotope": "17O", "quadrupole_coupling_size_MHz": 7.76, "highest_NQR_line_MHz": 2.25}, "O2": {"Vzz_1e21_V_per_m2": -10.6, "asymmetry": 0.82, "Vzz_axis": "at 89° to its shortest bond (to C)", "isotope": "17O", "quadrupole_coupling_size_MHz": 6.55, "highest_NQR_line_MHz": 1.79}}}, "ground_state": {"method": "r²SCAN+U", "program": "dft", "energy_above_hull_meV_per_atom": 121, "magnetic_order": "ferromagnetic", "kind_of_order_is_decided_in_this_method": false}, "notes_on_the_results": {"notes": ["In 10²¹ V/m², Vzz comes out as −3.49 (asymmetry 0.00) at Ce. That isn't given as a value, since the f shell may be partly filled, and this calculation can't be relied on for which of its orbitals are filled.", "By Löwdin's projections, O1's p orbital along the axis of Vzz holds 1.80 electrons, and the two across it 1.50 each on average; O2's p orbital along the axis of Vzz holds 1.78 electrons, and the two across it 1.52 each on average. These counts move charge from anions to cations, so they compare only between sites with like neighbours, and to about 0.03 electron. In our tests such counts followed large changes of a gradient, but not always those of about 10%.", "Where the asymmetry is near 1, Vzz's sign and axis say little.", "The remaining notes are on the crystal's structure and ground state.", "The magnetic order is undecided, since the lowest states are too close to rank with confidence.", "The gap depends on the order: in r²SCAN+U and on the same k-points, another state, with opposed spins and no net moment, has a gap that is 0.07 eV wider.", "The electrons with a U may settle in several states, and this is the lowest that a search found in this cell."]}, "run_times": {"this_property": ["r²SCAN+U single point with electric field gradients (13 atoms, 320 k-points, spin-polarised): 27 s on 16 vCPUs (AMD EPYC).", "r²SCAN+U single point (13 atoms, 320 k-points, spin-polarised): 24 s on 16 vCPUs (AMD EPYC).", "Together these used 14 vCPU-minutes."]}}